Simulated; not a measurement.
{"formula": "C14H10AgN5O3S2", "space_group": "P2/c", "property": "electric field gradients and quadrupole couplings", "method": {"name": "r²SCAN+rVV10", "program": "dft", "known_error": "In our tests on 74 crystals, 83 quadrupole couplings of various elements lay typically 10% from the measured ones, and within 25% four times in five, though small ones can be far off."}, "notes": ["The gradients are for atoms at rest. Vzz is the tensor's principal value of largest size. A coupling is the size of eQVzz/h, for the isotope's tabulated quadrupole moment Q (Stone, IAEA, INDC(NDS)-0833, 2021). A site's number counts its element's sites in the structure's order.", "Our tests had no ²H, and no ¹⁴N in a molecule. Where water or a CH₃, NH₃ or NH₄ group turns, a measured coupling is an average, and can be far smaller.", "The remaining notes are on the crystal's structure and ground state.", "r²SCAN+rVV10 puts Cu's and Ag's filled d levels too high, so such a compound's gap is typically 0.6 to 1.1 eV too narrow, and can close."], "caution": "Some of these results are doubtful; see the notes after them.", "structure": {"cell": {"a": 3.665, "b": 7.841, "c": 25.861, "beta": 94.69}, "sites": [["Ag", "2e", 0, 0.1222, 0.25], ["C", "4g", 0.0141, 0.4867, 0.0739], ["C", "4g", 0.0495, 0.4576, 0.5241], ["C", "4g", 0.1242, 0.3931, 0.6126], ["C", "4g", 0.2443, 0.2451, 0.5918], ["C", "4g", 0.3406, 0.0669, 0.1032], ["C", "4g", 0.4389, 0.1023, 0.8331], ["C", "4g", 0.4992, 0.1619, 0.3571], ["O", "2e", 0, 0.6731, 0.25], ["O", "4g", 0.1589, 0.4329, 0.2873], ["N", "2e", 0, 0.5133, 0.25], ["N", "4g", 0.3617, 0.0552, 0.3179], ["N", "4g", 0.3783, 0.1014, 0.6189], ["H", "4g", 0.0994, 0.3633, 0.4175], ["H", "4g", 0.106, 0.4137, 0.6537], ["H", "4g", 0.1974, 0.1, 0.0665], ["H", "4g", 0.365, 0.2169, 0.8114], ["H", "4g", 0.477, 0.2983, 0.3531], ["S", "4g", 0.23, 0.2527, 0.5248]], "relaxed_in": "r²SCAN+rVV10", "starting_structure": "a measured one from the Crystallography Open Database"}, "values": {"sites": {"Ag": {"Vzz_1e21_V_per_m2": -19.9, "asymmetry": 0.62}, "C1": {"Vzz_1e21_V_per_m2": 1.81, "asymmetry": 0.2}, "C2": {"Vzz_1e21_V_per_m2": -2.03, "asymmetry": 0.8}, "C3": {"Vzz_1e21_V_per_m2": 2.16, "asymmetry": 0.49}, "C4": {"Vzz_1e21_V_per_m2": 2.37, "asymmetry": 0.24}, "C5": {"Vzz_1e21_V_per_m2": 2.32, "asymmetry": 0.98}, "C6": {"Vzz_1e21_V_per_m2": -2.58, "asymmetry": 0.23}, "C7": {"Vzz_1e21_V_per_m2": -2.29, "asymmetry": 0.22}, "O1": {"Vzz_1e21_V_per_m2": 21.6, "asymmetry": 0.87, "isotope": "17O", "quadrupole_coupling_size_MHz": 13.4, "highest_NQR_line_MHz": 3.62}, "O2": {"Vzz_1e21_V_per_m2": 21.4, "asymmetry": 0.8, "isotope": "17O", "quadrupole_coupling_size_MHz": 13.2, "highest_NQR_line_MHz": 3.62}, "N1": {"Vzz_1e21_V_per_m2": -0.175, "asymmetry": 0.37, "Vzz_axis": "at 89° to its shortest bond (to O)", "isotope": "14N", "quadrupole_coupling_size_MHz": 0.087, "highest_NQR_line_MHz": 0.073}, "N2": {"Vzz_1e21_V_per_m2": -5.49, "asymmetry": 0.23, "Vzz_axis": "at 51° to its shortest bond (to C)", "isotope": "14N", "quadrupole_coupling_size_MHz": 2.71, "highest_NQR_line_MHz": 2.19}, "N3": {"Vzz_1e21_V_per_m2": -5.21, "asymmetry": 0.32, "Vzz_axis": "at 89° to its shortest bond (to C)", "isotope": "14N", "quadrupole_coupling_size_MHz": 2.58, "highest_NQR_line_MHz": 2.14}, "H1": {"Vzz_1e21_V_per_m2": 2.9, "asymmetry": 0.07, "isotope": "2H", "quadrupole_coupling_size_MHz": 0.2, "highest_NQR_line_MHz": 0.154}, "H2": {"Vzz_1e21_V_per_m2": 2.79, "asymmetry": 0.06, "isotope": "2H", "quadrupole_coupling_size_MHz": 0.193, "highest_NQR_line_MHz": 0.148}, "H3": {"Vzz_1e21_V_per_m2": 2.97, "asymmetry": 0.12, "isotope": "2H", "quadrupole_coupling_size_MHz": 0.205, "highest_NQR_line_MHz": 0.16}, "H4": {"Vzz_1e21_V_per_m2": 2.66, "asymmetry": 0.1, "isotope": "2H", "quadrupole_coupling_size_MHz": 0.184, "highest_NQR_line_MHz": 0.142}, "H5": {"Vzz_1e21_V_per_m2": 2.92, "asymmetry": 0.07, "isotope": "2H", "quadrupole_coupling_size_MHz": 0.202, "highest_NQR_line_MHz": 0.155}, "S": {"Vzz_1e21_V_per_m2": 17.6, "asymmetry": 0.8, "isotope": "33S", "quadrupole_coupling_size_MHz": 29.6, "highest_NQR_line_MHz": 16.3}}}, "ground_state": {"method": "r²SCAN+rVV10", "program": "dft", "energy_above_hull_meV_per_atom": 380, "magnetic_order": "none"}, "notes_on_the_results": {"notes": ["By Löwdin's projections, N1's p orbital along the axis of Vzz holds 1.16 electrons, and the two across it 0.98 each on average; N2's p orbital along the axis of Vzz holds 1.53 electrons, and the two across it 1.21 each on average; N3's p orbital along the axis of Vzz holds 1.46 electrons, and the two across it 1.20 each on average. These counts move charge from anions to cations, so they compare only between sites with like neighbours, and to about 0.03 electron. In our tests such counts followed large changes of a gradient, but not always those of about 10%.", "Where the asymmetry is near 1, Vzz's sign and axis say little.", "The remaining notes are on the crystal's structure and ground state.", "Its volume ends 6% smaller than in the measured structure from which it began. The calculation leaves out thermal and zero-point expansion."]}, "run_times": {"this_property": ["r²SCAN+rVV10 single point with electric field gradients (70 atoms, 64 k-points): 26 s on 16 vCPUs (AMD EPYC).", "r²SCAN+rVV10 single point (70 atoms, 64 k-points): 46 s on 16 vCPUs (AMD EPYC).", "Together these used 19 vCPU-minutes."]}}